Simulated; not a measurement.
{"material": "amorphous Ta₅₉Ge₄₁ oxide", "family": "optical oxide films and glasses", "design": {"base": "Ta", "second": "Ge", "second_percent": 41, "third": null, "third_percent": 0, "fourth": null, "fourth_percent": 0}, "nominal_atomic_percent": {"Ge": 12.44, "O": 69.65, "Ta": 17.91}, "method": "One cell of this glass, which learned potentials quenched from the melt and DFT then relaxed. One cell's values scatter about the glass's. Springs kept the hot anions from pairing. So fast a quench leaves more disorder than a real glass has, and the composition may really crystallise or unmix. VASP then calculated the cells in r²SCAN+rVV10 at one k-point, without spin. A cell counts as relaxed if no force is over 0.15 eV/Å. A learned potential proposes how the ions follow a strain or a field, and directions in which it slides are pinned. That can leave one cell's modulus a fifth too high. The moduli are Voigt's averages, an upper bound. Neighbours are counted within 1.32 times the cation's usual distance to its three nearest anions, and their means are over the cations. The mean bond length averages each kind of bond's median. The formation energy is from the elements' crystals and molecules, whose runs had their own cutoff and k-meshes, with no correction. The electrons' responses are plain r²SCAN's. The spectrum is of independent electrons on a finer mesh, with the empty bands raised by HSE06's shift. Tauc's line is fitted where α is 30,000 to 200,000 per cm, and no gap is given where it ends well below the cells' lowest transitions. The index is at 633 nm, from ε∞ in a finite field, with that spectrum's dispersion.", "check_against_measurements": {"summary": "Against measurements on dense films and bulk glasses of oxides and oxynitrides, this method's mean error, and its root-mean-square error in a change, were: density 1% low and 5% (45 cases); Young's modulus 18% low and 21% (29 cases); index 1% high and 3% (34 cases); dielectric constant κ 3% low and 37% (76 cases); Tauc gap 13% low and 23% (31 cases, and 1 with no value). Over amorphous materials of all sorts, they were 1% high and 2% for 50 bond lengths, and 1% high and 13% for 53 coordination numbers. No formation energy or thermal conductivity was compared.", "properties": {"density": {"bar": "met", "least_change_taken_as_resolved": "12%"}, "Young's modulus": {"bar": "missed, with an error in a change of 21% (23% among films), against a bar of 11% and 64% for predicting no change", "least_change_taken_as_resolved": "26%"}, "refractive index": {"bar": "missed, with an error in a change of 4.1% among films, against a bar of 3.5% and 19% for predicting no change", "least_change_taken_as_resolved": "7%"}, "dielectric constant κ": {"bar": "missed, with an error in a change of 37% (45% among films), against a bar of 15% and 90% for predicting no change", "least_change_taken_as_resolved": "57%"}, "Tauc gap": {"bar": "missed, with an error in a change of 23%, against a bar of 9% and 39% for predicting no change", "least_change_taken_as_resolved": "26%"}, "mean bond length": {"bar": "missed, with an error in a change of 2.7% among films, against a bar of 2% and 22% for predicting no change", "least_change_taken_as_resolved": "4%"}, "mean coordination number": {"bar": "missed, with an error in a change of 13% (15% among films), against a bar of 10% and 69% for predicting no change", "least_change_taken_as_resolved": "17%"}}}, "atoms_in_the_cell": {"Ge": 12, "O": 69, "Ta": 18}, "density_g_per_cm3": 6.402, "youngs_modulus_gpa": 92.357, "mean_coordination": 5.233, "mean_bond_length_angstrom": 1.908, "formation_energy_ev_per_atom": -2.543, "static_dielectric_constant": 12.931, "refractive_index": 1.981, "tauc_gap_ev": 4.763, "bulk_modulus_gpa": 76.512, "shear_modulus_gpa": 35.554, "electronic_dielectric_constant": 3.782, "hse06_gap_between_levels_at_gamma_ev": 4.719, "failures": [], "structure_from_the_learned_potential": {"cubic_cell_side_angstrom": 11.247, "positions_angstrom": {"Ge": [[4.771, 1.628, 9.387], [1.95, 1.584, 9.168], [7.333, 3.352, 9.729], [5.406, 5.822, 10.772], [8.557, 0.163, 4.76], [6.044, 1.563, 2.488], [10.828, 10.304, 2.981], [5.454, 4.658, 2.633], [10.259, 10.679, 7.038], [10.024, 10.516, 10.485], [5.417, 10.451, 7.761], [2.647, 6.239, 2.894]], "O": [[8.475, 9.795, 10.997], [3.511, 10.351, 5.268], [9.99, 9.093, 6.21], [1.526, 6.28, 4.212], [8.81, 0.278, 6.491], [0.496, 2.442, 8.692], [5.571, 9.153, 2.845], [10.258, 2.579, 2.456], [5.41, 0.588, 3.875], [8.354, 4.944, 2.042], [2.004, 2.02, 1.789], [3.987, 5.303, 3.671], [2.628, 7.209, 8.892], [8.525, 4.436, 4.636], [5.286, 4.613, 0.945], [8.478, 7.058, 10.834], [6.756, 0.097, 1.691], [9.938, 3.818, 7.08], [8.423, 8.337, 8.38], [3.937, 9.554, 7.765], [0.379, 8.939, 3.686], [7.029, 4.986, 10.427], [7.372, 3.222, 7.964], [5.316, 0.951, 7.889], [1.31, 9.35, 8.417], [4.509, 6.954, 0.579], [6.108, 2.295, 10.275], [10.455, 5.327, 9.721], [10.669, 6.68, 6.469], [6.011, 7.201, 9.74], [6.345, 5.091, 6.132], [7.545, 10.18, 3.99], [10.178, 0.816, 0.022], [2.491, 0.479, 7.981], [2.144, 5.204, 1.604], [6.303, 5.907, 3.578], [8.079, 1.796, 4.31], [5.989, 3.216, 3.436], [7.921, 7.211, 5.29], [10.028, 10.806, 8.756], [7.527, 2.383, 1.711], [9.398, 9.938, 2.059], [6.207, 10.245, 6.209], [1.138, 7.056, 10.99], [4.624, 1.906, 1.517], [10.219, 0.092, 4.238], [0.618, 11.243, 2.004], [6.405, 9.927, 9.071], [0.339, 3.376, 0.179], [10.508, 5.656, 1.048], [4.44, 5.085, 9.492], [1.682, 8.426, 6.037], [8.399, 5.828, 7.613], [4.152, 0.463, 10.519], [3.205, 9.154, 10.982], [10.119, 6.773, 3.853], [3.151, 7.854, 2.543], [7.898, 7.76, 2.388], [0.165, 9.515, 10.854], [0.591, 11.023, 6.425], [1.634, 0.98, 10.802], [3.358, 2.686, 9.164], [6.227, 8.966, 0.485], [5.106, 7.958, 5.199], [3.557, 10.498, 1.83], [8.894, 3.446, 10.472], [3.799, 5.806, 6.617], [1.415, 4.845, 7.291], [1.71, 4.762, 9.715]], "Ta": [[9.036, 5.344, 11.139], [7.284, 8.524, 9.959], [1.671, 8.619, 10.089], [5.067, 6.165, 5.266], [8.368, 6.394, 3.495], [2.987, 5.543, 8.377], [8.078, 4.341, 6.611], [7.525, 9.686, 1.923], [3.229, 0.821, 0.936], [0.902, 5.219, 0.182], [2.275, 10.116, 6.876], [4.368, 8.711, 1.275], [8.57, 3.138, 3.017], [9.002, 7.531, 6.787], [5.241, 10.099, 4.579], [0.206, 1.733, 1.119], [0.403, 7.572, 4.985], [0.028, 4.206, 8.326]]}}, "structure_relaxed_by_dft": {"cubic_cell_side_angstrom": 11.071, "positions_angstrom": {"Ge": [[4.613, 1.601, 9.463], [1.769, 1.74, 9.06], [7.251, 3.182, 9.636], [5.278, 5.744, 10.508], [8.578, 0.353, 4.631], [5.971, 1.36, 2.304], [10.816, 10.183, 2.884], [5.273, 4.562, 2.521], [10.001, 10.308, 7.048], [9.831, 10.303, 10.47], [5.341, 10.435, 7.581], [2.583, 6.065, 3.048]], "O": [[8.228, 9.647, 10.865], [3.212, 10.366, 5.175], [9.942, 8.696, 6.262], [1.326, 6.173, 4.229], [8.603, 0.046, 6.348], [0.436, 2.685, 8.445], [5.693, 8.889, 2.828], [10.227, 2.755, 2.376], [5.479, 0.64, 3.854], [8.238, 4.903, 1.902], [2.017, 2.019, 1.715], [3.977, 5.127, 3.767], [2.659, 7.344, 8.823], [8.503, 4.517, 4.369], [5.152, 4.539, 0.825], [8.303, 6.994, 10.579], [6.345, 10.965, 1.326], [9.865, 3.63, 6.592], [8.153, 7.936, 8.064], [3.835, 9.594, 7.748], [0.348, 8.806, 3.772], [6.92, 4.915, 10.064], [7.449, 2.886, 7.917], [5.192, 1.087, 7.887], [1.269, 9.491, 8.478], [4.283, 6.875, 0.436], [6.004, 2.226, 10.322], [9.993, 5.187, 9.244], [10.61, 6.315, 6.712], [5.775, 7.114, 9.411], [6.249, 4.437, 5.688], [7.667, 10.253, 3.698], [9.963, 0.812, 0.11], [2.386, 0.786, 7.746], [2.188, 5.015, 1.713], [6.153, 5.944, 3.255], [8.175, 2.13, 4.702], [6.187, 3.182, 3.022], [7.203, 6.953, 5.232], [9.672, 10.529, 8.73], [7.769, 1.669, 2.101], [9.461, 9.856, 1.837], [5.891, 10.131, 5.946], [1.381, 7.021, 11.034], [4.408, 1.758, 1.604], [10.211, 0.353, 3.982], [0.908, 10.982, 1.857], [6.439, 9.853, 8.782], [0.476, 3.328, 0.005], [10.437, 5.587, 0.875], [4.275, 4.947, 9.31], [1.696, 8.297, 6.18], [8.133, 5.373, 7.114], [4.061, 0.333, 10.511], [2.998, 9.368, 0.191], [9.547, 6.949, 4.497], [3.18, 7.635, 2.633], [8.023, 7.677, 2.22], [0.039, 9.166, 10.776], [0.422, 10.853, 6.366], [1.47, 0.85, 10.575], [3.229, 2.697, 9.373], [6.15, 8.614, 0.447], [4.713, 7.917, 4.92], [3.71, 10.286, 2.359], [8.68, 3.296, 10.628], [4.185, 5.936, 6.667], [1.702, 4.803, 6.954], [1.507, 5.016, 9.376]], "Ta": [[8.92, 5.267, 10.805], [7.112, 8.358, 9.716], [1.722, 8.616, 10.065], [5.287, 6.201, 5.18], [8.114, 6.306, 3.416], [2.985, 5.669, 8.166], [7.891, 3.667, 6.232], [7.52, 9.577, 1.807], [3.041, 0.51, 1.086], [1.063, 5.174, 0.191], [2.185, 10.171, 6.855], [4.384, 8.522, 1.38], [8.488, 3.183, 2.903], [8.74, 7.042, 6.558], [4.867, 9.989, 4.349], [0.241, 1.795, 1.044], [0.371, 7.533, 5.191], [0.018, 4.422, 7.77]]}}, "run_times": ["melt and quench on the learned potential PET-MAD-S 1.6 (with VASP's single points, to correct its pressure), 6 runs (99 to 102 atoms): 7,364 to 14,751 s each on 4 vCPUs (AMD EPYC, Intel Xeon).", "r²SCAN+rVV10 relaxation in VASP, 6 runs (99 to 102 atoms): 815 to 3,413 s each on 16 vCPUs (AMD EPYC, Intel Xeon).", "r²SCAN response to a field in VASP, 4 runs (99 to 102 atoms): 3,053 to 3,814 s each on 16 vCPUs (AMD EPYC, Intel Xeon).", "r²SCAN response to a field in VASP (again, by damped steps, as the Born charges had missed their sum rule), 2 runs (99 atoms): 4,432 to 5,029 s each on 16 vCPUs (AMD EPYC).", "r²SCAN+rVV10 force constants in VASP, 4 runs (99 to 102 atoms): 1,344 to 2,083 s each on 16 vCPUs (AMD EPYC, Intel Xeon).", "r²SCAN+rVV10 elastic constants in VASP, 6 runs (99 to 102 atoms): 1,736 to 2,573 s each on 16 vCPUs (AMD EPYC, Intel Xeon).", "HSE06 levels in VASP, 4 runs (99 to 102 atoms): 267 to 414 s each on 16 vCPUs (AMD EPYC).", "r²SCAN optical spectrum in VASP, 4 runs (99 to 102 atoms): 543 to 888 s each on 16 vCPUs (AMD EPYC, Intel Xeon)."]}